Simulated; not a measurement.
{"material": "amorphous Ge₁₇Te₆₄Se₁₉", "nominal_atomic_percent": {"Ge": 17.0, "Se": 19.0, "Te": 64.0}, "how_its_cells_were_made": "A learned potential (a NEP) cooled 6 melts of about 100 atoms (starting temperature 1200 K) at 0.7 K/ps, under 0.3 GPa, and another, PET-MAD, annealed them. VASP, in r²SCAN+rVV10 without spin, then relaxed each glass's atoms and volume at 0 K. The melts were cooled under a load, which was chosen to bring six trial glasses near their measured densities. So fast a quench leaves more disorder than a real glass has, and the composition may really crystallise or unmix.", "cell": "Number 3 of 6. One cell's values scatter about the glass's.", "atoms_in_the_cell": {"Ge": 17, "Se": 19, "Te": 64}, "structure": {"method": "A learned potential's quench, last relaxed in r²SCAN+rVV10 by our DFT code.", "cubic_cell_side_angstrom": 15.199, "positions_angstrom": {"Ge": [[5.46, 12.17, 12.39], [4.76, 13.04, 5.73], [0.15, 1.86, 12.41], [2.81, 14.96, 13.04], [14.66, 13.73, 11.56], [3.28, 10.56, 1.71], [12.64, 6.0, 2.37], [9.91, 6.53, 9.06], [0.25, 3.41, 6.59], [0.61, 8.0, 1.65], [11.77, 3.82, 8.44], [12.8, 4.32, 14.5], [13.07, 7.8, 10.94], [9.53, 9.48, 10.02], [1.32, 1.24, 10.26], [7.01, 11.83, 8.74], [15.06, 11.67, 1.43]], "Se": [[7.0, 13.02, 6.62], [10.55, 0.18, 13.79], [11.48, 8.4, 8.93], [2.41, 8.72, 2.98], [12.99, 6.59, 0.08], [3.79, 11.55, 10.76], [8.09, 7.57, 10.13], [9.08, 10.82, 8.13], [1.71, 1.52, 14.22], [10.35, 5.72, 2.85], [14.18, 13.57, 0.37], [13.57, 0.31, 12.72], [0.18, 14.48, 9.4], [11.08, 5.01, 10.44], [1.94, 12.49, 2.19], [9.39, 5.78, 6.87], [0.94, 5.82, 0.75], [14.02, 2.81, 0.69], [3.51, 0.57, 10.93]], "Te": [[8.97, 13.95, 2.75], [6.73, 4.98, 1.66], [5.48, 2.67, 13.24], [8.06, 14.73, 14.1], [4.2, 5.04, 3.13], [6.86, 0.86, 9.62], [5.37, 9.96, 9.54], [5.07, 13.86, 3.29], [9.25, 0.55, 4.89], [5.37, 6.68, 12.17], [6.75, 4.34, 11.5], [8.67, 12.21, 0.04], [0.12, 11.6, 5.66], [15.12, 9.67, 14.97], [9.47, 10.64, 12.35], [5.64, 6.34, 6.84], [10.57, 8.5, 13.8], [9.17, 15.16, 8.31], [6.04, 10.05, 13.82], [6.18, 7.97, 2.87], [9.41, 3.27, 7.5], [11.17, 0.11, 10.23], [15.09, 6.71, 9.47], [11.92, 13.99, 6.06], [1.61, 5.46, 5.39], [2.83, 5.66, 12.5], [13.77, 0.93, 6.04], [13.43, 5.32, 7.09], [10.22, 4.13, 14.54], [14.94, 0.58, 3.46], [5.63, 11.1, 2.72], [10.1, 2.36, 12.48], [13.2, 11.93, 7.39], [3.34, 9.79, 14.38], [1.83, 3.27, 8.77], [13.81, 3.7, 3.09], [1.3, 7.96, 11.68], [2.97, 6.96, 7.28], [2.36, 1.23, 4.57], [3.39, 14.57, 7.29], [13.25, 11.11, 3.28], [13.11, 1.75, 9.13], [6.88, 8.4, 5.5], [14.28, 4.23, 12.3], [7.82, 2.7, 3.7], [8.62, 8.26, 0.66], [10.63, 3.16, 3.48], [10.18, 9.68, 2.52], [4.77, 13.85, 14.34], [5.15, 1.37, 5.95], [2.94, 2.72, 2.28], [6.88, 2.46, 0.44], [14.5, 10.01, 10.25], [12.03, 13.78, 2.25], [3.42, 5.73, 0.26], [1.44, 12.77, 12.92], [13.99, 7.95, 3.58], [3.73, 10.68, 5.88], [5.84, 2.97, 8.12], [7.49, 13.19, 11.01], [12.86, 11.91, 11.51], [8.87, 11.42, 4.17], [2.04, 11.78, 7.77], [11.49, 12.53, 15.02]]}}, "density": {"method": "The volume that VASP's r²SCAN+rVV10 gave after the learned potential's quench.", "known_error": "It was about 4% under the measured density in 32 chalcogenide glasses and films.", "g_per_cm3": 5.16}, "thermal_conductivity": {"method": "Calculated by the harmonic theory of Allen and Feldman, in r²SCAN+rVV10 without spin, by our plane-wave PAW DFT code. That relaxed the cell's atoms again at its volume, to 0.003 eV/Å, and found its force constants by perturbation theory, at 300 eV and Γ. They were interpolated to 4×4×4 wavevectors. The long-ranged forces of the Born charges are left out in this cell, where the filled and empty levels at that k-point, which may be a defect's, lie within 0.5 eV, and the levels there are smeared by 0.05 eV. A mode's diffusivity sums its couplings to the others by the heat flux, and we gave that sum's delta function a Gaussian's standard deviation of 0.28 meV, which is four spacings of the lower half of the modes. The modes have Bose–Einstein statistics, and the structure is frozen at every temperature. Anharmonicity, the long free paths of sound waves, any electrons' heat and a film's interfaces are left out.", "known_error": "It usually reads low, and it failed its check on changes. For about 35 chalcogenide glasses and films at room temperature, it gave a median of about 0.75 of the measured value, and 0.6 to 1.15 for eight in ten. Most bulk selenides read about 0.7, as did Ge₂Sb₂Te₅, the best-measured film, while one laboratory's films and two Te-rich glasses mostly read high. It followed the changes among bulk Ge–Ga–Se glasses, but among like tellurides it did worse than assuming none. Other temperatures are unchecked, and many such glasses soften or crystallise below 600 K.", "cautions": ["Some of these results are doubtful; see the notes after them."], "at_300_k_w_per_m_k": 0.12, "along_x_y_and_z_at_300_k_w_per_m_k": [0.13, 0.124, 0.106], "by_temperature_w_per_m_k": {"100 K": 0.114, "150 K": 0.118, "200 K": 0.119, "250 K": 0.12, "300 K": 0.12, "400 K": 0.12, "500 K": 0.12, "600 K": 0.121}, "notes_on_the_results": {"cautions": ["In this cell, some interpolated modes away from Γ are imaginary, and are left out."]}}, "run_times": ["r²SCAN+rVV10 relaxation, perturbation theory and Allen–Feldman sums in our DFT code (100 atoms): 3,124 s on 16 vCPUs (AMD EPYC)."]}